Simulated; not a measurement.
{"series": "Core levels after a step on several surfaces: SiMe₃(NEt₂) binds at X–H and loses Me as CH₄", "what_changes": "the surface", "about": "These values are gathered from the members' own records, and the series may have further members that aren't given here. A pair of members is compared in the methods that have both. The methods disagree on it if two put it in opposite orders, each by more than any stated margin, and it's otherwise too close to tell if one is within that margin. Signs are counted likewise. A percentage is null where the mean size is within the margin. Agreement between methods doesn't show that they're right.", "quantities": [{"quantity": "Si 2p3/2 binding energy from the clean face's vacuum level, in eV", "methods_and_checks": ["Plane-wave PAW DFT in VASP 6.6.1, as the difference of total energies with and without a core hole, corrected on a surface for the hole's periodic images. Each functional takes the same structure, which r²SCAN+rVV10 in our DFT code relaxed, mostly from a learned potential's proposal. Each element's binding energies are tied to one measured line, so the functionals' agreement on their size shows little, and it's their changes between members that test them. The runs have a frozen core, and on our test molecules r²SCAN's 2p shifts of Al, Si, P and S were on average 6 to 7% larger than all-electron PySCF's, by up to 0.6 eV, and some metals' were off by as large a share or more. A small shift whose initial- and final-state parts nearly cancel can be off by a larger one. A member with unlike atoms of an element gives the sort that its note names. Unless the quantity names an element, that atom can be of another element from one member to the next, as the one that binds comes first. Outside metals each face has its own zero, its vacuum level, so a change of binding energy between faces includes that of their potentials, and spectra wouldn't show it as it stands. Members can differ in their site and coverage, and their own records have the known errors."], "members": [{"member": "amorphous SiO₂ with 4.1 OH per nm²", "note": "2p3/2 of Si in C6H16NSi, bonded to N and 2 C, and to O of the surface; its sort is unchecked against measurements", "r²SCAN": 106.96, "HSE06": 106.99, "PBEsol": 106.86}, {"member": "α-cristobalite SiO₂(101) with 4.9 single silanols per nm²", "note": "2p3/2 of Si in C6H16NSi, bonded to N and 2 C, and to O of the surface; its sort is unchecked against measurements", "r²SCAN": 106.92, "HSE06": 106.96, "PBEsol": 106.84}], "agreement": {"margin": 0.1, "all methods": {"on_each_member's_sign": {"agree": 2, "disagree": 0}, "on_each_pair's_order": {"agree": 0, "disagree": 0, "too_close_to_tell": 1}}, "HSE06 against r²SCAN": {"on_each_member's_sign": {"agree": 2, "disagree": 0}, "on_each_pair's_order": {"agree": 0, "disagree": 0, "too_close_to_tell": 1}, "mean_difference": 0.035, "mean_absolute_difference_as_percent_of_the_mean_size": 0.0, "mean_absolute_difference_in_changes_between_members_as_percent_of_their_mean_size": null}, "PBEsol against r²SCAN": {"on_each_member's_sign": {"agree": 2, "disagree": 0}, "on_each_pair's_order": {"agree": 0, "disagree": 0, "too_close_to_tell": 1}, "mean_difference": -0.09, "mean_absolute_difference_as_percent_of_the_mean_size": 0.1, "mean_absolute_difference_in_changes_between_members_as_percent_of_their_mean_size": null}}}, {"quantity": "N 1s binding energy from the clean face's vacuum level, in eV", "methods_and_checks": ["Plane-wave PAW DFT in VASP 6.6.1, as the difference of total energies with and without a core hole, corrected on a surface for the hole's periodic images. Each functional takes the same structure, which r²SCAN+rVV10 in our DFT code relaxed, mostly from a learned potential's proposal. Each element's binding energies are tied to one measured line, so the functionals' agreement on their size shows little, and it's their changes between members that test them. The runs have a frozen core, and on our test molecules r²SCAN's 2p shifts of Al, Si, P and S were on average 6 to 7% larger than all-electron PySCF's, by up to 0.6 eV, and some metals' were off by as large a share or more. A small shift whose initial- and final-state parts nearly cancel can be off by a larger one. A member with unlike atoms of an element gives the sort that its note names. Unless the quantity names an element, that atom can be of another element from one member to the next, as the one that binds comes first. Outside metals each face has its own zero, its vacuum level, so a change of binding energy between faces includes that of their potentials, and spectra wouldn't show it as it stands. Members can differ in their site and coverage, and their own records have the known errors."], "members": [{"member": "amorphous SiO₂ with 4.1 OH per nm²", "note": "1s of N in C6H16NSi, bonded to 2 C and Si; its sort is unchecked against measurements", "r²SCAN": 404.08, "HSE06": 404.15, "PBEsol": 404.22}, {"member": "α-cristobalite SiO₂(101) with 4.9 single silanols per nm²", "note": "1s of N in C6H16NSi, bonded to 2 C and Si; its sort is unchecked against measurements", "r²SCAN": 404.2, "HSE06": 404.27, "PBEsol": 404.35}], "agreement": {"margin": 0.1, "all methods": {"on_each_member's_sign": {"agree": 2, "disagree": 0}, "on_each_pair's_order": {"agree": 1, "disagree": 0}}, "HSE06 against r²SCAN": {"on_each_member's_sign": {"agree": 2, "disagree": 0}, "on_each_pair's_order": {"agree": 1, "disagree": 0}, "mean_difference": 0.07, "mean_absolute_difference_as_percent_of_the_mean_size": 0.0, "mean_absolute_difference_in_changes_between_members_as_percent_of_their_mean_size": 0.0}, "PBEsol against r²SCAN": {"on_each_member's_sign": {"agree": 2, "disagree": 0}, "on_each_pair's_order": {"agree": 1, "disagree": 0}, "mean_difference": 0.145, "mean_absolute_difference_as_percent_of_the_mean_size": 0.0, "mean_absolute_difference_in_changes_between_members_as_percent_of_their_mean_size": 8.3}}}, {"quantity": "C 1s binding energy from the clean face's vacuum level, in eV", "methods_and_checks": ["Plane-wave PAW DFT in VASP 6.6.1, as the difference of total energies with and without a core hole, corrected on a surface for the hole's periodic images. Each functional takes the same structure, which r²SCAN+rVV10 in our DFT code relaxed, mostly from a learned potential's proposal. Each element's binding energies are tied to one measured line, so the functionals' agreement on their size shows little, and it's their changes between members that test them. The runs have a frozen core, and on our test molecules r²SCAN's 2p shifts of Al, Si, P and S were on average 6 to 7% larger than all-electron PySCF's, by up to 0.6 eV, and some metals' were off by as large a share or more. A small shift whose initial- and final-state parts nearly cancel can be off by a larger one. A member with unlike atoms of an element gives the sort that its note names. Unless the quantity names an element, that atom can be of another element from one member to the next, as the one that binds comes first. Outside metals each face has its own zero, its vacuum level, so a change of binding energy between faces includes that of their potentials, and spectra wouldn't show it as it stands. Members can differ in their site and coverage, and their own records have the known errors."], "members": [{"member": "amorphous SiO₂ with 4.1 OH per nm²", "note": "1s of C in C6H16NSi, bonded to 2 H, N and C; its sort is unchecked against measurements", "r²SCAN": 291.07, "HSE06": 291.11, "PBEsol": 291.03}, {"member": "α-cristobalite SiO₂(101) with 4.9 single silanols per nm²", "note": "1s of C in C6H16NSi, bonded to 2 H, N and C; its sort is unchecked against measurements", "r²SCAN": 291.16, "HSE06": 291.2, "PBEsol": 291.15}], "agreement": {"margin": 0.1, "all methods": {"on_each_member's_sign": {"agree": 2, "disagree": 0}, "on_each_pair's_order": {"agree": 0, "disagree": 0, "too_close_to_tell": 1}}, "HSE06 against r²SCAN": {"on_each_member's_sign": {"agree": 2, "disagree": 0}, "on_each_pair's_order": {"agree": 0, "disagree": 0, "too_close_to_tell": 1}, "mean_difference": 0.04, "mean_absolute_difference_as_percent_of_the_mean_size": 0.0, "mean_absolute_difference_in_changes_between_members_as_percent_of_their_mean_size": null}, "PBEsol against r²SCAN": {"on_each_member's_sign": {"agree": 2, "disagree": 0}, "on_each_pair's_order": {"agree": 0, "disagree": 0, "too_close_to_tell": 1}, "mean_difference": -0.025, "mean_absolute_difference_as_percent_of_the_mean_size": 0.0, "mean_absolute_difference_in_changes_between_members_as_percent_of_their_mean_size": null}}}, {"quantity": "shift from the substrate's own line, of a surface atom that the species has changed, in eV", "methods_and_checks": ["Plane-wave PAW DFT in VASP 6.6.1, as the difference of total energies with and without a core hole, corrected on a surface for the hole's periodic images. Each functional takes the same structure, which r²SCAN+rVV10 in our DFT code relaxed, mostly from a learned potential's proposal. Each element's binding energies are tied to one measured line, so the functionals' agreement on their size shows little, and it's their changes between members that test them. The runs have a frozen core, and on our test molecules r²SCAN's 2p shifts of Al, Si, P and S were on average 6 to 7% larger than all-electron PySCF's, by up to 0.6 eV, and some metals' were off by as large a share or more. A small shift whose initial- and final-state parts nearly cancel can be off by a larger one. A member with unlike atoms of an element gives the sort that its note names. Unless the quantity names an element, that atom can be of another element from one member to the next, as the one that binds comes first. Outside metals each face has its own zero, its vacuum level, so a change of binding energy between faces includes that of their potentials, and spectra wouldn't show it as it stands. Members can differ in their site and coverage, and their own records have the known errors."], "members": [{"member": "amorphous SiO₂ with 4.1 OH per nm²", "note": "1s of surface O bonded to Si, and to Si of the species; its sort is unchecked against measurements", "r²SCAN": -0.48, "HSE06": -0.5, "PBEsol": -0.44}, {"member": "α-cristobalite SiO₂(101) with 4.9 single silanols per nm²", "note": "1s of surface O bonded to Si, and to Si of the species; its sort is unchecked against measurements", "r²SCAN": -0.38, "HSE06": -0.41, "PBEsol": -0.35}], "agreement": {"margin": 0.1, "all methods": {"on_each_member's_sign": {"agree": 2, "disagree": 0}, "on_each_pair's_order": {"agree": 0, "disagree": 0, "too_close_to_tell": 1}}, "HSE06 against r²SCAN": {"on_each_member's_sign": {"agree": 2, "disagree": 0}, "on_each_pair's_order": {"agree": 0, "disagree": 0, "too_close_to_tell": 1}, "mean_difference": -0.025, "mean_absolute_difference_as_percent_of_the_mean_size": 5.8, "mean_absolute_difference_in_changes_between_members_as_percent_of_their_mean_size": null}, "PBEsol against r²SCAN": {"on_each_member's_sign": {"agree": 2, "disagree": 0}, "on_each_pair's_order": {"agree": 0, "disagree": 0, "too_close_to_tell": 1}, "mean_difference": 0.035, "mean_absolute_difference_as_percent_of_the_mean_size": 8.1, "mean_absolute_difference_in_changes_between_members_as_percent_of_their_mean_size": null}}}]}